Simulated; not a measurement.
{"formula": "GdTa3O9", "space_group": "C2/m", "property": "vacancy", "of": {"defect": "O vacancy", "site": ["O", "8j", 0.0901, 0.214, 0.5697], "charge": 0}, "method": {"name": "r²SCAN supercell, relaxed in a fixed cell", "program": "dft", "known_error": "In 25 pure metals the vacancy's energy was 0.3 eV from the measured one on average and up to 1.1 eV off, and O's in twelve oxides 0.8 eV and up to 1.9; no alloy or metallic compound was checked, and of magnetic compounds only two oxides, whose O vacancies were 0.3 and 0.9 eV too high."}, "notes": ["It is in an antiferromagnetic supercell of 104 atoms that repeats every 10.0 Å.", "In the compound the chemical potential of O is at most its element's, and wherever it is lower, the vacancy costs less by as much.", "This functional tends to spread electrons that may really be localised, with a distortion and a deep level, and no starting structure was made to localise a single one.", "Only the neutral defect was calculated, though in a crystal with a gap a charged one may cost less.", "An element's sites are numbered in the order in which the structure lists them.", "The values leave out spin–orbit coupling.", "The remaining notes are on the crystal's structure and ground state.", "The gap in r²SCAN is typically 20 to 30% too narrow, by our tests.", "r²SCAN can choose the wrong magnetic order, or give one to a crystal that really has none."], "caution": "Some of these results are doubtful; see the notes after them.", "values": {"formation_energy_with_its_atom_put_in_its_element_eV": 5.34, "the_same_with_no_atom_moved_eV": 5.76, "element_as": "O₂ molecules", "change_of_net_moment_muB": 0.0}, "structure": {"cell": {"a": 12.458, "b": 7.551, "c": 6.496, "beta": 94.52}, "sites": [["Gd", "4i", 0.2324, 0, 0.5532], ["Ta", "4e", 0.25, 0.25, 0], ["Ta", "8j", 0.034, 0.2478, 0.2634], ["O", "4i", 0.0417, 0, 0.211], ["O", "4i", 0.2274, 0, 0.9182], ["O", "4i", 0.4265, 0, 0.689], ["O", "8j", 0.0901, 0.214, 0.5697], ["O", "8j", 0.0917, 0.2895, 0.953], ["O", "8j", 0.2086, 0.2129, 0.2823]], "relaxed_in": "r²SCAN", "starting_structure": "a calculated one from the Alexandria database"}, "ground_state": {"method": "r²SCAN", "program": "dft", "energy_above_hull_meV_per_atom": 14, "magnetic_order": "antiferromagnetic"}, "notes_on_the_results": {"notes": ["Of the sites that DFT relaxed, the cheapest is O4.", "Relaxing moves the nearest atoms: 2 Ta by 0.23 Å outwards on average; 1 O by 0.84 Å inwards. The distances that shorten by 0.4 Å or more, to under 3.6 Å, are 2 O–O from 3.94 to 3.20 Å and 1 O–O from 4.00 to 3.60 Å.", "The crystal's gap in r²SCAN is 3.00 eV, and the vacancy leaves 2.0 electrons in the conduction band or near it. Electrons or holes crowd the band of so small a cell, and an estimate of that, 0.35 eV, has been taken off the energy. Even so, the vacancy's energy can lie 0.5 eV from a lone one's.", "A learned potential (PET-OMat) gave DFT its first guess. It also pushed the atoms around this vacancy to look for other minima, and the lowest that it reached in that way led DFT to the same energy as another starting structure. Also relaxed: O4 from the undistorted crystal, 0.21 eV higher, but 0.14 eV lower without our estimates for crowded bands (its largest move is O's 0.14 Å and its highest filled level lies about 2.5 eV above the valence band). Further sites were relaxed only with that potential, which puts O5, O1, O6 and 2 more higher, though it can misrank them.", "The remaining notes are on the crystal's structure and ground state.", "The crystal lies 14 meV per atom above another structure of this formula, one from the Materials Project in space group P2_1/m."]}, "run_times": {"this_property": ["The learned potential PET-OMat, relaxations of a supercell with a vacancy (103 atoms, 6 defect positions): 88 s on 16 vCPUs (AMD EPYC).", "r²SCAN relaxation in a fixed cell, 4 runs (9 k-points, spin-polarised): from 3.0 min (103 atoms, 9 steps) to 4.0 min (104 atoms, 6 steps) on 16 vCPUs (Intel Xeon), summing to 14 min.", "r²SCAN single point, 8 runs (spin-polarised): from 19 s (26 atoms, 36 k-points) to 4.1 min (103 atoms, 18 k-points) on 16 vCPUs (Intel Xeon), summing to 15 min.", "Together these used 8.2 vCPU-hours.", "Its runs, timed or not, include those on the perfect crystal, but not any shared ones behind its element's energy."]}}